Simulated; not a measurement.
{"formula": "CoMn2Se4", "space_group": "C2/m", "property": "magnetic moments under pressure", "method": {"name": "r²SCAN, from cells of slightly less and more volume with the shape and atoms relaxed, at 0 K", "program": "dft", "known_error": "In our tests of r²SCAN on three strongly magnetic metals, the net moment's fall with pressure was within 12% of the measured one in two of them, but three times too small in YFe₂, and in 29 crystals whose d ln m/d ln V was 1 or more, another meta-GGA found no magnetic order in half, and typically differed by a factor of two in the rest."}, "notes": ["The remaining notes are on the crystal's structure and ground state.", "Without a U, r²SCAN can turn an insulating sulfide or selenide with moments into a metal, as r²SCAN did GaV₄S₈ in our tests, though most such metals had no gap in HSE06 either.", "r²SCAN can give a metal moments that are too large, or that the real one lacks, and can choose the wrong order."], "values": {"log_moment_slope_with_log_volume": 0.49, "hydrostatic_bulk_modulus_GPa": 72.9}, "structure": {"cell": {"a": 12.697, "b": 3.735, "c": 6.389, "beta": 119.35}, "sites": [["Co", "2a", 0, 0, 0], ["Mn", "4i", 0.2605, 0, 0.279], ["Se", "4i", 0.112, 0, 0.4409], ["Se", "4i", 0.3725, 0, 0.029]], "relaxed_in": "r²SCAN", "starting_structure": "a calculated one from the Alexandria database"}, "ground_state": {"method": "r²SCAN", "program": "dft", "energy_above_hull_meV_per_atom": 68, "magnetic_order": "ferromagnetic"}, "notes_on_the_results": {"notes": ["With 2% less and more volume (steps of 0.02 in ln V), and the shape and atoms relaxed, in the same magnetic order, the pressure changes by +1.53 and −1.38 GPa, which is a bulk modulus of 72.9 GPa. Each 1% of volume changes a by 0.37%, b by 0.30% and c by 0.32%, and the angles too.", "The integral of the spin density's size, which is 1.47 μB per atom, changes by −0.98% when squeezed and by +0.98% when stretched, so d ln m/d ln V is 0.49. The net moment doesn't change."]}, "run_times": {"this_property": ["r²SCAN relaxation in a fixed cell, 9 runs (7 atoms, 784 k-points, spin-polarised): from 39 s (1 step) to 65 s (4 steps) on 16 vCPUs (AMD EPYC), summing to 7.5 min."]}}